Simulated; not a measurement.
{"compound": "Cu(C7H12NS2)2", "formula": "C14H24CuN2S4", "g_per_mol": 412.1, "ligands_with_charges_guessed_from_their_bond_lengths": {"C7H12NS2": "S=C([S-])N1CCCCCC1, bound by 2 S"}, "crystal": "The start is a measured structure (at 290 K, Jaiswal et al., 2024, doi:10.1039/D4NJ01878H; COD 7063311). As it's used here, it's in P2_1/c and is made of molecules, with 2 C14H24CuN2S4 in a primitive cell.", "method": "Plane-wave PAW DFT in VASP 6.6.1, at 520 eV, without spin–orbit coupling. rev-vdW-DF2 relaxed the crystal, with its cell and in its starting symmetry unless a mode at Γ proved clearly unstable, and the free molecule. r²SCAN-D4, r²SCAN+rVV10 and, in all but the dearest crystals, PBE0-D4 are single points on those structures. The compound is taken to stay this crystal and to evaporate whole: melting, other crystal forms, the loss of a ligand and decomposition weren't calculated, so a value doesn't show that it can be sublimed. Each molecule is in a cube that keeps it over 9 Å from its images, with a dipole correction. The crystal's k-mesh is 3×2×1 for its energies, in a primitive cell of 6.6×8.8×14.8 Å. PBE0's exact exchange is cut off at 7 Å in both phases. No larger or smaller molecule was tried in the vapour. Its vibrations weren't calculated, so it has no vapour pressure, and the crystal's stability is untested.", "known_errors": ["In a check against measurements, rev-vdW-DF2 met our marks for enthalpies and temperatures, but missed our mark for changes between like compounds. They're mostly halides, carbonyls, cyclopentadienyls and β-diketonates, with no amide or alkoxide. Some vibrations, single points and gases' shapes were redone after its first scores.", "On 69 measured crystals the enthalpy's mean error was 13% in rev-vdW-DF2, 13% in r²SCAN-D4, 19% in r²SCAN+rVV10 and 11% in PBE0-D4, with biases of +8%, +3%, +17% and +3%. Part of that is the measurements', as two of one compound differ by 13% on average, in the 39 that have several. In rev-vdW-DF2 the change between 92 like pairs was off by 14 kJ/mol (81% of its mean size), with the right sign in 40 of the 53 changes of 10 kJ/mol or more.", "On 29, the kelvins at which a measured pressure is reached were off by 8%, 12%, 8% and 12%, in that order of methods, and the pressures by a mean 1.0, 1.6, 1.0 and 1.7 powers of ten. For the 16 metal-organics, hypothetical packings included, log10 of the calculated pressure over the measured one averaged +1.2, +1.9, +0.1 and +2.4, and 9 M(acac)3's entropies of sublimation were 12 to 20% too high, which r²SCAN+rVV10's high enthalpies offset.", "Hypothetical packings were off by 24% in 25 enthalpies and 15% in 6 temperatures, in rev-vdW-DF2. The worst temperature, ZrBr4's, was off by -44%.", "A second DFT program, our DFT code, repeated 44 early crystals' static energies on the same structures. It differed by a mean 1.5% in r²SCAN+rVV10, but was always lower in rev-vdW-DF2: by 4 to 7% for compounds with carbon, and by up to 18% for halides.", "In small crystals, 680 eV (six tested) or finer grids (five) moved the static energies by 0.6% at most. Another 3 Å on the least vacuum and the mesh's least repeat (eleven) moved them by up to 0.3%, or 2% in SbI3. A larger cell for the vibrations moved six crystals' entropies by up to 1.6%, and their lowest optical modes by up to 7%, but in 39 whose first cell had forces of over 0.04 eV/Å it moved the entropy by up to 6%, and in 17 of those a low mode by 10 to 58%. ", "For a random 30 early molecules of over 35 atoms, a longer search of the gas's shapes, from another seed, gained at most 0.6 kJ/mol (0.3% of the static energy). "], "spin": {"net_unpaired_electrons": "1", "about": "The lowest that was found in r²SCAN, for the molecule in its starting shape. It's held in both phases, with the crystal's molecules parallel.", "others_in_kJ_per_mol_above_it": {"3": 326}}, "sublimation": [{"change": "Cu(C7H12NS2)2, crystal → Cu(C7H12NS2)2, gas", "static_energy_kJ_per_mol": {"rev-vdW-DF2": 191.2, "r²SCAN-D4": 172.5, "r²SCAN+rVV10": 193.8, "PBE0-D4": 169.9, "range": "23.9 kJ/mol, 13% of their mean size"}, "enthalpy_at_298_K_kJ_per_mol_guessed_as_2RT_less": {"rev-vdW-DF2": 186.3, "r²SCAN-D4": 167.5, "r²SCAN+rVV10": 188.8, "PBE0-D4": 165.0, "range": "23.8 kJ/mol, 13% of their mean size"}}], "parts_of_the_first_static_energy_kJ_per_mol": {"parting_the_rigid_molecules_in_rev-vdW-DF2": 200.8, "their_relaxing_in_the_gas_in_rev-vdW-DF2": -9.6, "the_D4_term_of_r²SCAN-D4": 106.0, "the_D4_term_of_PBE0-D4": 183.2}, "in_rev-vdW-DF2": {"mean_bonds_Å": {"measured": {"Cu–S": 2.301}, "relaxed_crystal": {"Cu–S": 2.316}, "gas": {"Cu–S": 2.315}}, "crystal": {"density_g_per_cm3": 1.636, "short_contacts_between_molecules_Å": {"H···H": 2.12, "S···H": 2.84, "S···S": 3.59, "Cu···C": 3.57}, "space_group": "P2_1/c", "hall_symbol": "-P 2ybc", "cell_Å_and_degrees": [6.579, 8.758, 14.752, 90.0, 100.12, 90.0], "fractional_sites": "Cu 0.5000 0.5000 0.5000; S 0.4544 0.3233 0.6104; S 0.8332 0.4658 0.5818; N 0.8091 0.2914 0.7317; C 0.7134 0.3513 0.6524; C 0.6947 0.2010 0.7906; C 0.0265 0.3237 0.7694; C 0.5739 0.3023 0.8468; C 0.0562 0.4060 0.8633; C 0.7071 0.4026 0.9187; C 0.8697 0.4988 0.8816; H 0.5888 0.1238 0.7458; H 0.8088 0.1303 0.8359; H 0.1102 0.2140 0.7766; H 0.0878 0.3919 0.7177; H 0.4682 0.3741 0.7981; H 0.4753 0.2271 0.8811; H 0.0976 0.3211 0.9190; H 0.1918 0.4815 0.8671; H 0.6038 0.4797 0.9487; H 0.7855 0.3296 0.9755; H 0.7967 0.5599 0.8187; H 0.9251 0.5891 0.9321"}, "gas": {"Cu(C7H12NS2)2": {"search": "The learned potential OrbMol-v2 relaxed 16 shaken starts, with any groups turned, and no other isomer tried. DFT relaxed the shape that it has in the crystal's start, and the potential's lowest. They ended within 0.3 kJ/mol.", "ligand_atoms_at_bonding_distance": "Cu has 4 S", "dipole_D": 0.0, "structure_Å": "Cu 0.000 0.000 0.000; S -1.338 -0.093 1.887; S 0.469 1.999 1.069; S 1.338 0.093 -1.887; S -0.469 -1.999 -1.069; N -1.003 2.160 3.329; N 1.003 -2.160 -3.329; C -0.666 1.451 2.238; C 0.666 -1.451 -2.238; C -1.983 1.631 4.285; C -0.415 3.479 3.588; C 1.983 -1.631 -4.285; C 0.415 -3.479 -3.588; C -3.418 2.004 3.896; C -1.412 4.488 4.163; C 3.418 -2.004 -3.896; C 1.412 -4.488 -4.163; C -3.771 3.479 4.104; C -2.790 4.483 3.482; C 3.771 -3.479 -4.104; C 2.790 -4.483 -3.482; H -1.869 0.537 4.306; H -1.725 2.017 5.284; H 0.453 3.365 4.264; H -0.029 3.845 2.625; H 1.869 -0.537 -4.306; H 1.725 -2.017 -5.284; H -0.453 -3.365 -4.264; H 0.029 -3.845 -2.625; H -3.561 1.719 2.840; H -4.110 1.376 4.484; H -1.545 4.331 5.248; H -0.940 5.479 4.060; H 3.561 -1.719 -2.840; H 4.110 -1.376 -4.484; H 1.545 -4.331 -5.248; H 0.940 -5.479 -4.060; H -4.781 3.658 3.699; H -3.834 3.689 5.189; H -2.673 4.284 2.400; H -3.231 5.490 3.565; H 4.781 -3.658 -3.699; H 3.834 -3.689 -5.189; H 2.673 -4.284 -2.400; H 3.231 -5.490 -3.565"}}}, "run_times": ["r²SCAN single point on a molecule, to choose its spin, in VASP, 2 runs (45 atoms): 99 to 194 s each on 16 vCPUs (AMD EPYC, Intel Xeon).", "rev-vdW-DF2 relaxation of a crystal and its cell in VASP (90 atoms): 915 s on 16 vCPUs (Intel Xeon).", "single points on a crystal, up to r²SCAN+rVV10, in VASP (90 atoms): 557 s on 16 vCPUs (Intel Xeon).", "single points on a crystal, up to PBE0, in VASP (90 atoms): 4,809 s on 16 vCPUs (AMD EPYC).", "rev-vdW-DF2 single point on a molecule in its crystal's shape, in VASP (45 atoms): 3,287 s on 16 vCPUs (AMD EPYC).", "a search of a molecule's shapes, with the learned potential OrbMol-v2 (45 atoms): 48 s on 8 vCPUs (Intel Xeon).", "rev-vdW-DF2 relaxation of a molecule in VASP, 2 runs (45 atoms): 823 to 1,799 s each on 16 vCPUs (AMD EPYC).", "single points on a molecule, up to r²SCAN+rVV10, in VASP (45 atoms): 1,737 s on 16 vCPUs (AMD EPYC).", "single points on a molecule, up to PBE0, in VASP (45 atoms): 1,577 s on 16 vCPUs (AMD EPYC)."]}